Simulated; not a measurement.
{"formula": "BaMnRhAs2", "space_group": "I-4m2", "property": "relaxed structure and formation energy", "method": {"name": "r²SCAN", "program": "dft", "known_error": "On magnetic metals in our tests, it missed measured formation enthalpies by 0.08 eV per atom and volumes by 2% on average. Its competing phases and elements may have used any of our builds. Put on one zero, their energies agreed within 0.13 meV per atom in nine of ten, but about one magnetic run in fifty ended in another state."}, "notes": ["A learned potential took the relaxation's first steps, and DFT finished it. No distortion of lower symmetry was looked for, except any that an order of spins or orbitals brings, so the crystal may be unstable against one.", "The hull is built from a list of measured and predicted phases of these elements, in the same method. Most of those were relaxed by a learned potential and then loosely by DFT, which in a few left the potential's cell as it was.", "In our tests the cohesive energies of 22 transition metals missed by 0.4 eV per atom on average, and a compound carries its elements' errors in proportion.", "The states at the Fermi level are averaged over about 0.1 eV.", "Our list of phases has no other structure of this formula, so none was compared.", "r²SCAN can give a metal moments that are too large, or that the real one lacks, and can choose the wrong order."], "caution": "Some of these results are doubtful; see the notes after them.", "structure": {"cell": {"a": 4.103, "c": 12.96}, "sites": [["Ba", "2a", 0, 0, 0], ["Mn", "2c", 0, 0.5, 0.25], ["Rh", "2d", 0, 0.5, 0.75], ["As", "4e", 0, 0, 0.3577]], "relaxed_in": "r²SCAN", "before_relaxation": {"source": "a calculated one from the Open Quantum Materials Database", "space_group": "I-4m2", "cell": {"a": 4.118, "c": 12.412}, "sites": [["Ba", "2a", 0, 0, 0], ["Mn", "2c", 0, 0.5, 0.25], ["Rh", "2d", 0, 0.5, 0.75], ["As", "4e", 0, 0, 0.3502]]}}, "values": {"formation_energy_eV_per_atom": -0.886, "energy_above_hull_meV_per_atom": 79, "cohesive_energy_eV_per_atom": 4.18, "band_gap_eV": 0.0, "states_at_fermi_level_per_eV_per_atom": 0.46, "unenhanced_sommerfeld_coefficient_mJ_per_K2_per_mol_of_atoms": 1.09, "density_g_per_cm3": 6.78, "volume_Å3_per_atom": 21.81, "magnetic_order": "antiferromagnetic", "kind_of_order_is_decided_in_this_method": true, "net_moment_μB_per_formula_unit": 0.0, "dimensions_of_bonding": 3, "is_polar": false, "nearest_neighbours_Å": {"Mn–As": 2.48, "Rh–As": 2.48, "Ba–As": 3.44}, "neighbours": {"Ba": "8 As at 3.44 Å [BaAs₈ cube]", "Mn": "4 As at 2.48 Å and 4 Rh at 2.90 Å [MnAs₄ tetrahedron]", "Rh": "4 As at 2.48 Å and 4 Mn at 2.90 Å [RhAs₄ tetrahedron]", "As": "2 Mn at 2.48 Å, 2 Rh at 2.48 Å and 4 Ba at 3.44 Å"}, "shortest_distances_of_other_pairs_Å": {"Ba–Mn": 3.83, "Ba–Rh": 3.83}, "lowest_mixture_of_other_formulas": [{"formula": "BaMn2As2", "space_group": "I4/mmm", "share_of_atoms": 0.5, "formation_energy_eV_per_atom": -0.992, "structure_is_from": "the Materials Project"}, {"formula": "BaRh2As2", "space_group": "I4/mmm", "share_of_atoms": 0.5, "formation_energy_eV_per_atom": -0.937, "structure_is_from": "the Materials Project"}], "energy_above_that_mixture_meV_per_atom": 79}, "notes_on_the_results": {"notes": ["Through its 8 As, Ba shares faces with 4 Ba, edges with 4 Ba, 4 Mn and 4 Rh, and corners with 8 Mn and 8 Rh. Through its 4 As, Mn shares edges with 4 Ba and 4 Rh, and corners with 8 Ba and 4 Mn (Mn–As–Mn 112°). Through its 4 As, Rh shares edges with 4 Ba and 4 Mn, and corners with 8 Ba and 4 Rh (Rh–As–Rh 112°).", "The formation energy is relative to bcc Ba, antiferromagnetic δ-Mn (lower in r²SCAN than its usual form), fcc Rh and black As (not its usual form).", "In its magnetic order, a distortion strains the crystal by up to 0.4% and shifts atoms by up to 0.02 Å, which is averaged out in the structure that is given."]}, "run_times": {"relaxation_and_ground_state": ["The learned potential PET-OMat, first guess at the structure, which DFT may not use (5 atoms): 11 s on 4 vCPUs (AMD EPYC).", "r²SCAN single point (5 atoms, 100 k-points, spin-polarised): 19 s on 4 vCPUs (AMD EPYC).", "r²SCAN relaxation (5 atoms, 400 k-points, spin-polarised, 5 steps): 34 s on 4 vCPUs (AMD EPYC).", "r²SCAN relaxation (10 atoms, 200 k-points, spin-polarised, 5 steps): 25 s on 16 vCPUs (AMD EPYC).", "r²SCAN single point, 6 runs (spin-polarised): from 15 s (5 atoms, 392 k-points, light settings) to 34 s (10 atoms, 200 k-points, light settings) on 4 vCPUs (AMD EPYC), summing to 2.2 min.", "r²SCAN single point, 3 runs (10 atoms, spin-polarised): from 13 s (288 k-points, light settings) to 23 s (432 k-points) on 16 vCPUs (AMD EPYC), summing to 55 s.", "r²SCAN single point with band energies (10 atoms, 432 k-points, bands at 282 k-points, spin-polarised): 63 s on 16 vCPUs (AMD EPYC).", "Together these used 51 vCPU-minutes."]}}